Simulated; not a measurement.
{"formula": "CaRh6Ge3Si", "space_group": "P-6m2", "property": "optical response and colour of a metal", "method": {"name": "r²SCAN", "program": "dft", "known_error": "In our tests on 21 metals, its reflectance near 633 nm missed the measured one by 4 percentage points in the median, but by 19 to 28 in copper, TiN and AuAl₂, and in an earlier test by 38 in VN."}, "notes": ["The spectrum is that of independent particles, without local fields or spin–orbit coupling. The free electrons' damping isn't calculated, but taken as 0.1 eV. The transitions between bands are smeared by 0.1 eV, and their lifetimes, which would smooth peaks and dips, are left out.", "A reflectance is a flat surface's at normal incidence, and the colour is that of its mirror reflection in daylight. They and ε are means over polarisations. The film is free-standing and has that mean ε, and the sunlight is AM1.5G. The sphere is far smaller than the wavelength, and a value for a range is a mean over photon energy.", "The lowest plasmon is taken as the first energy at which ε₁ rises through zero with an ε₂ under 2, or under 5 if that zero is sharp. The strongest peak of energy loss can lie far higher. Over 8 eV ε₁ often grazes zero, so the plasmon can be many eV wide, and another zero could have counted. Its energy hasn't been tested against measurement."], "structure": {"cell": {"a": 7.123, "c": 3.785}, "sites": [["Ca", "1a", 0, 0, 0], ["Rh", "3j", 0.5311, 0.4689, 0], ["Rh", "3k", 0.2033, 0.7967, 0.5], ["Ge", "3k", 0.8032, 0.1968, 0.5], ["Si", "1c", "1/3", "2/3", 0]], "relaxed_in": "r²SCAN", "starting_structure": "a guess, made by putting other elements into another crystal's structure, and relaxing or resizing it with learned potentials"}, "values": {"unscreened_plasma_energy_of_free_electrons_eV": 3.3, "polarisation_of_plasmon_and_onset": "none, as they are those of the mean ε", "lowest_plasmon_eV": 19.47, "interband_onset_eV": null, "reflectance_percent": {"450 nm": 49, "550 nm": 54, "633 nm": 55, "650 nm": 55}, "permittivity_at_633_nm": {"ε1": 0.45, "ε2": 21}, "interband_ε2": {"0.5 eV": 46, "0.75 eV": 37, "1 eV": 39, "1.25 eV": 30, "1.5 eV": 26, "2 eV": 21, "3 eV": 14, "5 eV": 8.2}, "colour_CIELAB": {"L*": 78, "a*": 1, "b*": 4, "C*": 5}, "sunlight_absorbed_by_an_opaque_piece_percent": 44, "daylight_through_a_10_nm_film_percent": 25, "width_of_hyperbolic_range_eV": 0.0, "absorption_of_a_small_sphere_in_water_um2_per_um3": {"400 to 700 nm": 15, "700 to 1350 nm": 4.6}, "mean_interband_ε2_from_800_to_2500_nm": 35}, "ground_state": {"method": "r²SCAN", "program": "dft", "energy_above_hull_meV_per_atom": 0, "magnetic_order": "none"}, "notes_on_the_results": {"notes": ["The free electrons' plasma energy is 3.30 eV (3.2 across c and 3.4 along c). The mean ε₁ first rises through zero at 0.62 eV, but with an ε₂ of 45 that is too damped to count as a plasmon. The lowest zero that is sharp, or has little loss, is the plasmon at 19.47 eV.", "The mean ε₂ of the transitions between bands is already over 1 at 0.3 eV, the lowest energy that is looked at, so no onset is given. A clear window, in which it stays under 1 just above the plasmon, is looked for only where the plasmon lies under 5 eV.", "At 633 nm, by axis, ε is −3.0 + 21i across c and 7.4 + 21i along c. Depending on the polarisation, it reflects 57% across c and 51% along c, a contrast of 7 points by the unrounded values.", "The absorption of a small sphere of it in water has no strong, clear peak between 0.5 and 5 eV, but rises to 51 μm² per μm³ by 5 eV. The sphere's plasmon needs ε₁ near −3.5 and a small ε₂.", "From 1.07 eV to 2.62 eV, ε₁ is negative for one polarisation and positive for another, and that is the widest of several such stretches. But to count as hyperbolic it has to be larger in size than ε₂ in both, and no such range is 0.05 eV wide. Within that stretch it comes nearest at 2.22 eV, where ε is −3.5 + 17i across c and 4.3 + 21i along c."]}, "run_times": {"this_property": ["r²SCAN single point with independent-particle optics (11 atoms, 432 k-points, 167 bands, k·p interpolation between the k-points): 2.3 min on 4 vCPUs (AMD EPYC)."]}}